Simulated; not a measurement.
{"formula": "Y2Zn3Ge", "space_group": "Fmmm", "property": "Bader charges", "method": {"name": "r²SCAN, with Bader's analysis of the density", "program": "our DFT code", "known_error": "In our tests on over 100 crystals, our DFT code's and VASP's mean charges of an element differed by 0.01 e in the median, and by about 0.3 e at most, in perchlorates, where our DFT code's match a calculation with all the electrons."}, "notes": ["Sites are numbered by element in the order of the structure's list, and are given only where an element's atoms differ by 0.05 e or more.", "A Bader charge is not an oxidation state: in a salt it's usually smaller, and in an alloy it also counts how the atoms share the space.", "Our own script averages the atoms' charges, and gives any maximum of the density on a bond between two like atoms of a non-metal or metalloid to those atoms.", "Electrons between the atoms, as in an electride, count as an atom's unless the density has a maximum there."], "structure": {"cell": {"a": 7.387, "b": 8.637, "c": 14.954}, "sites": [["Y", "8f", 0.25, 0.25, 0.25], ["Y", "8g", 0.249, 0, 0], ["Zn", "8i", 0, 0, 0.1651], ["Zn", "16m", 0, 0.2492, 0.0823], ["Ge", "8i", 0, 0, 0.3333]], "relaxed_in": "r²SCAN", "starting_structure": "a calculated one from the Alexandria database"}, "values": {"mean_charges_e": {"Y": 1.64, "Zn": -0.65, "Ge": -1.34}, "charges_of_unlike_sites_e": {"Zn1": -0.57, "Zn2": -0.68}, "mean_basin_volumes_Å3": {"Y": 16.3, "Zn": 20.2, "Ge": 26.1}}, "ground_state": {"method": "r²SCAN", "program": "our DFT code", "energy_above_hull_meV_per_atom": 20, "magnetic_order": "none"}, "run_times": {"this_property": ["Our DFT code, r²SCAN single point with Bader charges (12 atoms, 384 k-points): 13 s on 16 vCPUs (AMD EPYC)."]}}